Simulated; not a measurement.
{"material": "amorphous MgO on GaAs", "family": "amorphous insulators on silicon, germanium and other cubic channels", "design": {"channel": "GaAs", "host": "Mg", "guest": null, "share": 0.4, "nitrogen": 0}, "what": "one periodic stack of amorphous MgO and GaAs(001), with two interfaces", "formula": "Ga48Mg83As40O95", "method": "A stack is periodic, with two abrupt interfaces on GaAs(001), and has no native oxide, interlayer, hydrogen or fixed charge. Both of the channel's faces end in Ga. The insulator has just enough extra anions to take the electrons of the faces' cut bonds. The insulator was melted and quenched between the faces by the learned potential PET-MAD, with every mass set to 25 u, under restraints that keep the channel whole, its back bonds free of anions, the anions apart and the film unpolarised. Then r²SCAN relaxed it for up to about eight steps at one k-point, with the channel's inner planes held, and lined up the two sides by the potentials at their atoms. The insulator's edges are medians over 6 cells of the glass alone, which PET-MAD quenched and r²SCAN relaxed. They are from PBE0 with 1/ε∞ of exact exchange, in one snapshot of PET-MAD's zero-point and 300 K vibrations. The channel's edges are HSE06's at r²SCAN's lattice, with the valence edge raised as spin–orbit coupling raises r²SCAN's. The code is our DFT code, but for the channel's lattice and spin–orbit shift and the glass's ε∞, which are VASP's.", "check_against_measurements": {"summary": "This method failed its check, against internal photoemission from one group on 12 channels and photoemission from seven groups on silicon. Between channels, a change in the insulator's conduction edge over the channel's valence edge was 0.68 eV off (root mean square), where 0.5 was allowed and predicting no change gives 0.70. A change of insulator was 0.69 eV off for electrons, against 0.64, and 0.87 for holes, against 0.92. Without silica, both were about twice as far off as predicting no change. Against internal photoemission, the conduction edges of insulators other than silica lay 0.5 eV too low on silicon, on average, and 0.5 eV too high on germanium. Barriers for holes were 0.7 eV too high on average, and Al₂O₃'s and HfO₂'s on silicon 0.9 to 2.3 eV too high. Nine of the alloy channels weren't compared, SiGe among them. The channel's gap, which the barrier for electrons subtracts, is unchecked, as are the density, the permittivity and the bonds.", "properties": {}}, "caveats": ["The potential feels no long-range field, and it sets where the ions near the interface end up, and so the interface's dipole. Melting eight pairs again in r²SCAN moved their mean barriers by up to 0.7 eV, and the standard errors leave that out.", "A stack has a gap if r²SCAN gives it over 0.3 eV at its one k-point. The others are averaged in, and the mean is unsound if they are the majority.", "By our own rule, a cell is partly crystallised if its cations' strongest Bragg peak is over half a perfect crystal's. Glassy ones have 0.15 to 0.4 of it, and some lie between.", "The hybrid's gaps of these glasses can miss those of real films by about 2 eV either way. Silica's is 9.9 eV against a measured 8.9 (Afanas'ev and Stesmans, 2000)."], "this_stack": {"electron_barrier_ev": 1.482, "hole_barrier_ev": 2.946, "r2scan_gap_at_one_k_point_ev": 1.884}, "mean_of_all_stacks": {"electron_barrier_ev": 1.651, "hole_barrier_ev": 2.778, "percent_with_a_gap": 100.0}, "partly_crystallised": false, "strongest_bragg_peak_of_the_cations": 0.254, "mean_atom_of_the_channel_faces": {"bonds_to_insulator_anions": 2.0, "bonds_to_insulator_cations": 0.438, "bonds_along_the_face": 0.0, "share_with_under_four_bonds": 0.0}, "largest_force_left_ev_angstrom": 0.081, "quench_ps": 14.7, "structure_from_learned_potential": {"lattice_angstrom": [[11.336, 0.0, 0.0], [0.0, 11.336, 0.0], [0.0, 0.0, 32.343]], "sites_fractional": [["Ga", 0.9915, 0.0091, 0.4405], ["Ga", 0.2958, 0.2743, 0.4458], ["Ga", 0.0116, 0.5125, 0.4345], ["Ga", 0.2242, 0.7335, 0.4423], ["Ga", 0.5143, 0.0088, 0.4301], ["Ga", 0.7259, 0.2405, 0.4347], ["Ga", 0.4939, 0.4891, 0.4364], ["Ga", 0.7964, 0.7851, 0.4407], ["As", 0.1386, 0.3711, 0.3992], ["As", 0.373, 0.1303, 0.3942], ["As", 0.1299, 0.8859, 0.3984], ["As", 0.3706, 0.6285, 0.3974], ["As", 0.6243, 0.3791, 0.391], ["As", 0.8767, 0.1327, 0.3943], ["As", 0.637, 0.867, 0.3954], ["As", 0.8787, 0.6319, 0.3928], ["Ga", 0.0065, 0.2539, 0.3518], ["Ga", 0.2506, 0.0024, 0.3508], ["Ga", 0.0063, 0.7578, 0.3509], ["Ga", 0.2519, 0.501, 0.3517], ["Ga", 0.5008, 0.2499, 0.3494], ["Ga", 0.7528, 0.0019, 0.3507], ["Ga", 0.5005, 0.7473, 0.3518], ["Ga", 0.7526, 0.5045, 0.3496], ["As", 0.125, 0.125, 0.3067], ["As", 0.375, 0.375, 0.3067], ["As", 0.125, 0.625, 0.3067], ["As", 0.375, 0.875, 0.3067], ["As", 0.625, 0.125, 0.3067], ["As", 0.875, 0.375, 0.3067], ["As", 0.625, 0.625, 0.3067], ["As", 0.875, 0.875, 0.3067], ["Ga", 0.0, 0.0, 0.2629], ["Ga", 0.25, 0.25, 0.2629], ["Ga", 0.0, 0.5, 0.2629], ["Ga", 0.25, 0.75, 0.2629], ["Ga", 0.5, 0.0, 0.2629], ["Ga", 0.75, 0.25, 0.2629], ["Ga", 0.5, 0.5, 0.2629], ["Ga", 0.75, 0.75, 0.2629], ["As", 0.125, 0.375, 0.2191], ["As", 0.375, 0.125, 0.2191], ["As", 0.125, 0.875, 0.2191], ["As", 0.375, 0.625, 0.2191], ["As", 0.625, 0.375, 0.2191], ["As", 0.875, 0.125, 0.2191], ["As", 0.625, 0.875, 0.2191], ["As", 0.875, 0.625, 0.2191], ["Ga", 0.0, 0.25, 0.1753], ["Ga", 0.25, 0.0, 0.1753], ["Ga", 0.0, 0.75, 0.1753], ["Ga", 0.25, 0.5, 0.1753], ["Ga", 0.5, 0.25, 0.1753], ["Ga", 0.75, 0.0, 0.1753], ["Ga", 0.5, 0.75, 0.1753], ["Ga", 0.75, 0.5, 0.1753], ["As", 0.125, 0.125, 0.1314], ["As", 0.375, 0.375, 0.1314], ["As", 0.125, 0.625, 0.1314], ["As", 0.375, 0.875, 0.1314], ["As", 0.625, 0.125, 0.1314], ["As", 0.875, 0.375, 0.1314], ["As", 0.625, 0.625, 0.1314], ["As", 0.875, 0.875, 0.1314], ["Ga", 0.9999, 0.0033, 0.0847], ["Ga", 0.2494, 0.2514, 0.087], ["Ga", 0.0031, 0.4994, 0.0874], ["Ga", 0.2461, 0.7563, 0.0862], ["Ga", 0.502, 0.0002, 0.0889], ["Ga", 0.7578, 0.2457, 0.0865], ["Ga", 0.4983, 0.503, 0.0879], ["Ga", 0.7493, 0.7504, 0.0879], ["As", 0.1374, 0.3877, 0.0412], ["As", 0.3889, 0.1352, 0.0454], ["As", 0.12, 0.8791, 0.0383], ["As", 0.388, 0.642, 0.0451], ["As", 0.6324, 0.3801, 0.0455], ["As", 0.8916, 0.1389, 0.0377], ["As", 0.6275, 0.8781, 0.0442], ["As", 0.8787, 0.6287, 0.0444], ["Ga", 0.0021, 0.3054, 0.9907], ["Ga", 0.2861, 0.9895, 0.0054], ["Ga", 0.0048, 0.7277, 0.9935], ["Ga", 0.2473, 0.5455, 0.0021], ["Ga", 0.5359, 0.2429, 0.0006], ["Ga", 0.7418, 0.0165, 0.0038], ["Ga", 0.4918, 0.7781, 0.9959], ["Ga", 0.7718, 0.4867, 0.0027], ["O", 0.2544, 0.7393, 0.9033], ["Mg", 0.4136, 0.6545, 0.9105], ["Mg", 0.7723, 0.2855, 0.8487], ["O", 0.023, 0.6162, 0.5475], ["Mg", 0.501, 0.2076, 0.6025], ["O", 0.3913, 0.3942, 0.4665], ["O", 0.8911, 0.6545, 0.8185], ["O", 0.5673, 0.3356, 0.6379], ["O", 0.999, 0.3236, 0.5467], ["Mg", 0.2908, 0.8331, 0.6416], ["Mg", 0.8082, 0.8779, 0.634], ["O", 0.8711, 0.3857, 0.9717], ["Mg", 0.3125, 0.0858, 0.6811], ["Mg", 0.5487, 0.969, 0.6572], ["Mg", 0.7483, 0.3564, 0.6314], ["Mg", 0.9731, 0.7357, 0.5048], ["Mg", 0.2973, 0.3546, 0.6391], ["O", 0.4309, 0.079, 0.6355], ["Mg", 0.3513, 0.3915, 0.9199], ["Mg", 0.8303, 0.0091, 0.8426], ["Mg", 0.3488, 0.6026, 0.6867], ["Mg", 0.5873, 0.8523, 0.8834], ["Mg", 0.9321, 0.2713, 0.4954], ["Mg", 0.28, 0.2477, 0.7456], ["O", 0.7307, 0.8014, 0.6831], ["Mg", 0.4319, 0.829, 0.5105], ["Mg", 0.9423, 0.1973, 0.9038], ["Mg", 0.4126, 0.0974, 0.5201], ["O", 0.321, 0.5302, 0.9522], ["Mg", 0.5801, 0.5707, 0.5277], ["Mg", 0.2936, 0.8985, 0.9246], ["Mg", 0.8423, 0.7126, 0.7188], ["O", 0.787, 0.1388, 0.8845], ["O", 0.5485, 0.741, 0.5426], ["O", 0.769, 0.2505, 0.5863], ["Mg", 0.9132, 0.9852, 0.7555], ["Mg", 0.4767, 0.7249, 0.5993], ["O", 0.273, 0.2534, 0.685], ["Mg", 0.3695, 0.4446, 0.8413], ["Mg", 0.7378, 0.0789, 0.581], ["Mg", 0.6277, 0.6646, 0.6756], ["O", 0.974, 0.1723, 0.6535], ["Mg", 0.6818, 0.0743, 0.9255], ["Mg", 0.9263, 0.9242, 0.9243], ["O", 0.7463, 0.5054, 0.5403], ["Mg", 0.1059, 0.423, 0.7505], ["Mg", 0.9223, 0.9768, 0.5304], ["Mg", 0.4688, 0.7072, 0.8042], ["Mg", 0.8575, 0.4771, 0.9183], ["Mg", 0.4426, 0.8052, 0.7156], ["O", 0.4948, 0.3005, 0.9477], ["O", 0.3521, 0.3354, 0.7923], ["O", 0.729, 0.4322, 0.8778], ["O", 0.2864, 0.0609, 0.9533], ["O", 0.4649, 0.8111, 0.6521], ["O", 0.6787, 0.9264, 0.8342], ["Mg", 0.0069, 0.4857, 0.64], ["Mg", 0.5939, 0.3272, 0.6958], ["O", 0.7909, 0.0663, 0.7255], ["Mg", 0.0905, 0.99, 0.8584], ["O", 0.9201, 0.7583, 0.945], ["Mg", 0.041, 0.0263, 0.6235], ["Mg", 0.2812, 0.0874, 0.5992], ["O", 0.7469, 0.5661, 0.7124], ["Mg", 0.2125, 0.8411, 0.5472], ["O", 0.4584, 0.7603, 0.8609], ["O", 0.2614, 0.9685, 0.8691], ["Mg", 0.2182, 0.8105, 0.7581], ["O", 0.9974, 0.5541, 0.8935], ["Mg", 0.0894, 0.2771, 0.6802], ["Mg", 0.6713, 0.3256, 0.5414], ["Mg", 0.7009, 0.9203, 0.7274], ["Mg", 0.2909, 0.8099, 0.8482], ["O", 0.296, 0.9919, 0.545], ["O", 0.6209, 0.1224, 0.4441], ["O", 0.7437, 0.9718, 0.5298], ["O", 0.2971, 0.0742, 0.7408], ["Mg", 0.9204, 0.4743, 0.5521], ["Mg", 0.5902, 0.074, 0.8402], ["Mg", 0.6059, 0.4265, 0.9238], ["Mg", 0.813, 0.1342, 0.6716], ["O", 0.7606, 0.2981, 0.6902], ["Mg", 0.622, 0.5482, 0.7524], ["O", 0.2973, 0.743, 0.5886], ["Mg", 0.1653, 0.6016, 0.9202], ["O", 0.139, 0.128, 0.8229], ["Mg", 0.5042, 0.4691, 0.6093], ["Mg", 0.3021, 0.1272, 0.8435], ["O", 0.2524, 0.7596, 0.6976], ["Mg", 0.5113, 0.2649, 0.7902], ["Mg", 0.9143, 0.4847, 0.8181], ["O", 0.1037, 0.2485, 0.7475], ["Mg", 0.1136, 0.6057, 0.6971], ["O", 0.8603, 0.3603, 0.7776], ["O", 0.0926, 0.6357, 0.6365], ["O", 0.9456, 0.3155, 0.8588], ["O", 0.7295, 0.7205, 0.8816], ["Mg", 0.6524, 0.0859, 0.5011], ["Mg", 0.8483, 0.4245, 0.7201], ["O", 0.0966, 0.6356, 0.4625], ["O", 0.9062, 0.0445, 0.5845], ["Mg", 0.1602, 0.3207, 0.5712], ["O", 0.2348, 0.4837, 0.8764], ["O", 0.6641, 0.212, 0.8092], ["Mg", 0.1745, 0.1562, 0.9247], ["O", 0.2062, 0.9832, 0.6465], ["O", 0.7723, 0.948, 0.9517], ["O", 0.5341, 0.956, 0.7193], ["Mg", 0.9489, 0.2116, 0.591], ["O", 0.6271, 0.6384, 0.8028], ["Mg", 0.0126, 0.247, 0.8051], ["O", 0.0105, 0.4498, 0.7], ["O", 0.1177, 0.6217, 0.9786], ["Mg", 0.9918, 0.7605, 0.7866], ["O", 0.4863, 0.9732, 0.4853], ["Mg", 0.7307, 0.7243, 0.9426], ["O", 0.5394, 0.3925, 0.7464], ["O", 0.5613, 0.1602, 0.5466], ["O", 0.2432, 0.5092, 0.7231], ["Mg", 0.7719, 0.5375, 0.4809], ["O", 0.1559, 0.7514, 0.8108], ["Mg", 0.2246, 0.5776, 0.6004], ["O", 0.278, 0.7512, 0.497], ["O", 0.1309, 0.3781, 0.6272], ["O", 0.7958, 0.7096, 0.4919], ["O", 0.0135, 0.7105, 0.7268], ["O", 0.6036, 0.5553, 0.4692], ["O", 0.3576, 0.5188, 0.635], ["O", 0.6339, 0.1264, 0.9804], ["O", 0.8125, 0.7612, 0.5871], ["Mg", 0.1603, 0.1006, 0.5234], ["O", 0.2426, 0.4719, 0.5492], ["O", 0.3401, 0.2647, 0.5862], ["O", 0.3633, 0.8641, 0.9802], ["O", 0.2839, 0.2091, 0.4989], ["Mg", 0.0829, 0.4085, 0.8744], ["O", 0.0651, 0.2854, 0.9378], ["O", 0.0362, 0.0554, 0.9123], ["O", 0.8585, 0.4806, 0.6142], ["O", 0.3558, 0.5791, 0.8048], ["O", 0.3832, 0.8332, 0.774], ["O", 0.0766, 0.9294, 0.7474], ["Mg", 0.9177, 0.7088, 0.8773], ["O", 0.9064, 0.1039, 0.7989], ["O", 0.9161, 0.8801, 0.4641], ["Mg", 0.7876, 0.1995, 0.7658], ["Mg", 0.7485, 0.7662, 0.8166], ["O", 0.7035, 0.0226, 0.6372], ["O", 0.5515, 0.7446, 0.944], ["O", 0.4947, 0.6344, 0.7184], ["O", 0.0435, 0.8539, 0.5437], ["O", 0.5213, 0.4255, 0.5514], ["Mg", 0.7554, 0.602, 0.5937], ["Mg", 0.1402, 0.0789, 0.7652], ["O", 0.5997, 0.6082, 0.6188], ["Mg", 0.3823, 0.4792, 0.7577], ["O", 0.0129, 0.0977, 0.4895], ["Mg", 0.6388, 0.5787, 0.8601], ["O", 0.3106, 0.2349, 0.8931], ["Mg", 0.1703, 0.5872, 0.5154], ["Mg", 0.1892, 0.5851, 0.8238], ["Mg", 0.4272, 0.1399, 0.9252], ["O", 0.758, 0.25, 0.4915], ["Mg", 0.9944, 0.7464, 0.5958], ["O", 0.538, 0.0318, 0.8975], ["Mg", 0.0772, 0.848, 0.6914], ["O", 0.7162, 0.5465, 0.9527], ["O", 0.1255, 0.1437, 0.5804], ["Mg", 0.4305, 0.9982, 0.7665], ["O", 0.9438, 0.8852, 0.862], ["O", 0.8251, 0.8371, 0.7645], ["Mg", 0.7158, 0.8052, 0.538], ["O", 0.9787, 0.8708, 0.6441], ["O", 0.0831, 0.456, 0.8083], ["O", 0.9175, 0.4421, 0.4736], ["O", 0.4872, 0.4954, 0.8858], ["Mg", 0.371, 0.3654, 0.5309], ["O", 0.4475, 0.1102, 0.8105]]}, "structure_after_r2scan": {"lattice_angstrom": [[11.336, 0.0, 0.0], [0.0, 11.336, 0.0], [0.0, 0.0, 32.343]], "sites_fractional": [["Ga", 0.9805, 0.0021, 0.4401], ["Ga", 0.2849, 0.267, 0.4455], ["Ga", 0.9997, 0.506, 0.434], ["Ga", 0.2134, 0.7242, 0.4424], ["Ga", 0.5052, 0.0036, 0.4288], ["Ga", 0.7162, 0.2339, 0.4354], ["Ga", 0.482, 0.4822, 0.4365], ["Ga", 0.7875, 0.7774, 0.4405], ["As", 0.1315, 0.3677, 0.3994], ["As", 0.3667, 0.1277, 0.3934], ["As", 0.1247, 0.8821, 0.3993], ["As", 0.3632, 0.6249, 0.3976], ["As", 0.6182, 0.3761, 0.3916], ["As", 0.8696, 0.13, 0.3943], ["As", 0.6307, 0.8627, 0.3952], ["As", 0.8734, 0.6297, 0.3918], ["Ga", 0.0025, 0.2505, 0.3519], ["Ga", 0.2464, 0.998, 0.3508], ["Ga", 0.0043, 0.7554, 0.3511], ["Ga", 0.2476, 0.4969, 0.3517], ["Ga", 0.4977, 0.2468, 0.3495], ["Ga", 0.7482, 0.9979, 0.3509], ["Ga", 0.4959, 0.7433, 0.3518], ["Ga", 0.7481, 0.5004, 0.3499], ["As", 0.125, 0.125, 0.3067], ["As", 0.375, 0.375, 0.3067], ["As", 0.125, 0.625, 0.3067], ["As", 0.375, 0.875, 0.3067], ["As", 0.625, 0.125, 0.3067], ["As", 0.875, 0.375, 0.3067], ["As", 0.625, 0.625, 0.3067], ["As", 0.875, 0.875, 0.3067], ["Ga", 0.0, 0.0, 0.2629], ["Ga", 0.25, 0.25, 0.2629], ["Ga", 0.0, 0.5, 0.2629], ["Ga", 0.25, 0.75, 0.2629], ["Ga", 0.5, 0.0, 0.2629], ["Ga", 0.75, 0.25, 0.2629], ["Ga", 0.5, 0.5, 0.2629], ["Ga", 0.75, 0.75, 0.2629], ["As", 0.125, 0.375, 0.2191], ["As", 0.375, 0.125, 0.2191], ["As", 0.125, 0.875, 0.2191], ["As", 0.375, 0.625, 0.2191], ["As", 0.625, 0.375, 0.2191], ["As", 0.875, 0.125, 0.2191], ["As", 0.625, 0.875, 0.2191], ["As", 0.875, 0.625, 0.2191], ["Ga", 0.0, 0.25, 0.1753], ["Ga", 0.25, 0.0, 0.1753], ["Ga", 0.0, 0.75, 0.1753], ["Ga", 0.25, 0.5, 0.1753], ["Ga", 0.5, 0.25, 0.1753], ["Ga", 0.75, 0.0, 0.1753], ["Ga", 0.5, 0.75, 0.1753], ["Ga", 0.75, 0.5, 0.1753], ["As", 0.125, 0.125, 0.1314], ["As", 0.375, 0.375, 0.1314], ["As", 0.125, 0.625, 0.1314], ["As", 0.375, 0.875, 0.1314], ["As", 0.625, 0.125, 0.1314], ["As", 0.875, 0.375, 0.1314], ["As", 0.625, 0.625, 0.1314], ["As", 0.875, 0.875, 0.1314], ["Ga", 0.9997, 0.0017, 0.0847], ["Ga", 0.2489, 0.2507, 0.087], ["Ga", 0.0027, 0.4981, 0.0872], ["Ga", 0.2452, 0.7555, 0.0861], ["Ga", 0.5019, 0.9991, 0.0888], ["Ga", 0.7566, 0.2453, 0.0864], ["Ga", 0.4972, 0.5027, 0.0881], ["Ga", 0.7481, 0.7502, 0.088], ["As", 0.1331, 0.3816, 0.0411], ["As", 0.3834, 0.1297, 0.0454], ["As", 0.1144, 0.8728, 0.0383], ["As", 0.3837, 0.6373, 0.0451], ["As", 0.6238, 0.3735, 0.046], ["As", 0.889, 0.1357, 0.038], ["As", 0.6228, 0.8728, 0.0439], ["As", 0.8711, 0.6223, 0.0452], ["Ga", 0.9953, 0.2958, 0.991], ["Ga", 0.2777, 0.9845, 0.0061], ["Ga", 0.9938, 0.7174, 0.9934], ["Ga", 0.2398, 0.5398, 0.0031], ["Ga", 0.5283, 0.2338, 0.001], ["Ga", 0.7389, 0.0121, 0.0047], ["Ga", 0.4838, 0.7725, 0.9955], ["Ga", 0.7635, 0.4787, 0.004], ["O", 0.2398, 0.7296, 0.9056], ["Mg", 0.3985, 0.6415, 0.9109], ["Mg", 0.7572, 0.2703, 0.85], ["O", 0.0107, 0.6054, 0.5471], ["Mg", 0.4851, 0.1935, 0.6022], ["O", 0.3813, 0.3845, 0.4664], ["O", 0.8747, 0.6373, 0.8192], ["O", 0.5506, 0.3221, 0.6378], ["O", 0.9821, 0.3124, 0.5466], ["Mg", 0.2722, 0.8158, 0.6414], ["Mg", 0.7927, 0.8614, 0.6337], ["O", 0.8659, 0.3809, 0.9742], ["Mg", 0.2941, 0.0701, 0.6805], ["Mg", 0.5311, 0.9536, 0.657], ["Mg", 0.7324, 0.3409, 0.6312], ["Mg", 0.9634, 0.7255, 0.5038], ["Mg", 0.2794, 0.3381, 0.6385], ["O", 0.4153, 0.0655, 0.6357], ["Mg", 0.3384, 0.381, 0.9207], ["Mg", 0.8138, 0.9942, 0.8441], ["Mg", 0.3306, 0.5856, 0.6868], ["Mg", 0.5711, 0.8364, 0.8842], ["Mg", 0.9208, 0.2618, 0.4943], ["Mg", 0.2627, 0.2323, 0.7449], ["O", 0.7152, 0.7842, 0.6827], ["Mg", 0.4221, 0.8166, 0.5083], ["Mg", 0.9288, 0.1832, 0.9044], ["Mg", 0.3979, 0.0847, 0.5185], ["O", 0.311, 0.5201, 0.9531], ["Mg", 0.565, 0.5579, 0.5279], ["Mg", 0.2816, 0.8891, 0.9256], ["Mg", 0.8243, 0.6951, 0.719], ["O", 0.7741, 0.1245, 0.8857], ["O", 0.5341, 0.7288, 0.5427], ["O", 0.7518, 0.2351, 0.5863], ["Mg", 0.8945, 0.9681, 0.7572], ["Mg", 0.4593, 0.7117, 0.5988], ["O", 0.2554, 0.2376, 0.6845], ["Mg", 0.3523, 0.4267, 0.8422], ["Mg", 0.7234, 0.0635, 0.581], ["Mg", 0.6088, 0.6501, 0.6753], ["O", 0.9572, 0.1563, 0.653], ["Mg", 0.6686, 0.0621, 0.9267], ["Mg", 0.9151, 0.9113, 0.9248], ["O", 0.7316, 0.4949, 0.5397], ["Mg", 0.0864, 0.407, 0.7509], ["Mg", 0.9076, 0.9654, 0.529], ["Mg", 0.4502, 0.6913, 0.8052], ["Mg", 0.8443, 0.4646, 0.9196], ["Mg", 0.4226, 0.7887, 0.7153], ["O", 0.4813, 0.2887, 0.9486], ["O", 0.3353, 0.3166, 0.793], ["O", 0.7154, 0.4172, 0.8797], ["O", 0.2744, 0.0535, 0.9539], ["O", 0.4464, 0.7963, 0.6519], ["O", 0.6634, 0.9104, 0.8359], ["Mg", 0.9893, 0.4705, 0.6399], ["Mg", 0.5781, 0.3166, 0.6955], ["O", 0.7746, 0.0497, 0.7259], ["Mg", 0.0749, 0.9759, 0.8582], ["O", 0.9072, 0.7453, 0.9454], ["Mg", 0.0256, 0.0108, 0.6221], ["Mg", 0.2664, 0.0732, 0.5985], ["O", 0.7285, 0.5487, 0.7127], ["Mg", 0.2009, 0.827, 0.5468], ["O", 0.4409, 0.7467, 0.8616], ["O", 0.2458, 0.9572, 0.8702], ["Mg", 0.1997, 0.7924, 0.7586], ["O", 0.9839, 0.5407, 0.8951], ["Mg", 0.0715, 0.2621, 0.6796], ["Mg", 0.6571, 0.313, 0.5414], ["Mg", 0.6846, 0.9037, 0.7264], ["Mg", 0.2732, 0.7972, 0.8495], ["O", 0.2838, 0.9781, 0.5442], ["O", 0.6106, 0.1165, 0.444], ["O", 0.728, 0.9582, 0.529], ["O", 0.2802, 0.0583, 0.7404], ["Mg", 0.906, 0.4642, 0.5517], ["Mg", 0.5732, 0.0568, 0.8407], ["Mg", 0.5916, 0.4151, 0.9253], ["Mg", 0.7966, 0.1186, 0.6718], ["O", 0.7434, 0.2825, 0.6901], ["Mg", 0.6031, 0.5336, 0.7526], ["O", 0.2795, 0.726, 0.5888], ["Mg", 0.151, 0.5897, 0.9212], ["O", 0.123, 0.1123, 0.8224], ["Mg", 0.4861, 0.4551, 0.6092], ["Mg", 0.2865, 0.1148, 0.8424], ["O", 0.2349, 0.7433, 0.6979], ["Mg", 0.4949, 0.2473, 0.7902], ["Mg", 0.8989, 0.4675, 0.8188], ["O", 0.0866, 0.2327, 0.7474], ["Mg", 0.0957, 0.5894, 0.6971], ["O", 0.8453, 0.3435, 0.778], ["O", 0.0754, 0.6202, 0.6367], ["O", 0.9313, 0.3012, 0.8595], ["O", 0.715, 0.7031, 0.8821], ["Mg", 0.6389, 0.0751, 0.5008], ["Mg", 0.8312, 0.4074, 0.7204], ["O", 0.0861, 0.6276, 0.4621], ["O", 0.891, 0.0304, 0.5834], ["Mg", 0.1436, 0.3056, 0.5704], ["O", 0.22, 0.4716, 0.8779], ["O", 0.6473, 0.1977, 0.8108], ["Mg", 0.1622, 0.1435, 0.9234], ["O", 0.1905, 0.9672, 0.6455], ["O", 0.7647, 0.9402, 0.9533], ["O", 0.5172, 0.9371, 0.7196], ["Mg", 0.9329, 0.1974, 0.59], ["O", 0.6088, 0.6226, 0.8032], ["Mg", 0.996, 0.2309, 0.8053], ["O", 0.9929, 0.4336, 0.6999], ["O", 0.108, 0.6123, 0.9801], ["Mg", 0.974, 0.7427, 0.7867], ["O", 0.4732, 0.9629, 0.4833], ["Mg", 0.7183, 0.7106, 0.9429], ["O", 0.5218, 0.3761, 0.7467], ["O", 0.5443, 0.1487, 0.5456], ["O", 0.2253, 0.4929, 0.7239], ["Mg", 0.7584, 0.5281, 0.4804], ["O", 0.1384, 0.736, 0.8117], ["Mg", 0.206, 0.5608, 0.6003], ["O", 0.2682, 0.738, 0.4969], ["O", 0.1132, 0.3634, 0.6264], ["O", 0.7865, 0.6996, 0.4912], ["O", 0.9957, 0.6932, 0.7272], ["O", 0.5898, 0.5496, 0.4696], ["O", 0.3392, 0.5022, 0.6353], ["O", 0.6335, 0.1237, 0.9817], ["O", 0.797, 0.746, 0.5866], ["Mg", 0.1467, 0.0854, 0.5227], ["O", 0.2272, 0.457, 0.5485], ["O", 0.3247, 0.2509, 0.5857], ["O", 0.3551, 0.859, 0.9813], ["O", 0.2696, 0.1969, 0.4977], ["Mg", 0.0684, 0.3945, 0.8752], ["O", 0.0536, 0.2733, 0.9378], ["O", 0.0238, 0.0423, 0.9124], ["O", 0.8406, 0.4671, 0.6143], ["O", 0.3393, 0.5615, 0.8057], ["O", 0.3643, 0.8157, 0.7742], ["O", 0.0583, 0.9123, 0.7481], ["Mg", 0.9032, 0.6943, 0.8775], ["O", 0.8881, 0.0879, 0.8001], ["O", 0.9054, 0.8733, 0.4636], ["Mg", 0.7705, 0.1829, 0.7668], ["Mg", 0.7314, 0.7495, 0.8171], ["O", 0.6876, 0.006, 0.6375], ["O", 0.5402, 0.7356, 0.9438], ["O", 0.4766, 0.6185, 0.7182], ["O", 0.0319, 0.8441, 0.5426], ["O", 0.5064, 0.413, 0.5515], ["Mg", 0.7374, 0.5881, 0.5937], ["Mg", 0.123, 0.0631, 0.7646], ["O", 0.5812, 0.5944, 0.6186], ["Mg", 0.3639, 0.4623, 0.7585], ["O", 0.9998, 0.0893, 0.4891], ["Mg", 0.6243, 0.5616, 0.8602], ["O", 0.2979, 0.2249, 0.8919], ["Mg", 0.158, 0.5752, 0.5152], ["Mg", 0.1731, 0.5699, 0.8244], ["Mg", 0.4129, 0.131, 0.9249], ["O", 0.7468, 0.2406, 0.4921], ["Mg", 0.9797, 0.7325, 0.5951], ["O", 0.5238, 0.0202, 0.8991], ["Mg", 0.0588, 0.8316, 0.6914], ["O", 0.7033, 0.5347, 0.9543], ["O", 0.1107, 0.129, 0.5795], ["Mg", 0.4122, 0.9804, 0.7663], ["O", 0.9286, 0.8708, 0.8628], ["O", 0.8067, 0.8193, 0.7647], ["Mg", 0.7024, 0.7916, 0.5373], ["O", 0.9628, 0.8557, 0.6436], ["O", 0.0679, 0.4405, 0.809], ["O", 0.9055, 0.434, 0.4727], ["O", 0.4726, 0.4809, 0.8864], ["Mg", 0.3571, 0.3518, 0.5308], ["O", 0.4321, 0.092, 0.8101]]}, "definitions": "The barrier for holes is the channel's valence edge less the insulator's, and that for electrons is the insulator's conduction edge less the channel's. By our own rule, the glass's valence edge passes over one filled level for every 20 anions, which in oxides usually puts it 0.2 to 0.7 eV under the highest, and with nitrogen can put it further. Its conduction edge passes over up to as many empty levels that are spread over fewer than ten atoms.", "run_times": ["r²SCAN and HSE06 on the channel's crystal in our DFT code (8 atoms): 46 s on 16 vCPUs (Intel Xeon).", "melt, quench and vibrations of the glass with PET-MAD, 6 runs (132 atoms): 2,167 to 2,276 s each on 4 vCPUs (AMD EPYC).", "r²SCAN relaxation of the glass in our DFT code, 6 runs (132 atoms): 111 to 925 s each on 16 vCPUs (AMD EPYC, Intel Xeon).", "levels of the glass in our DFT code, once with HSE06 and twice with dielectric-dependent PBE0, 6 runs (132 atoms): 323 to 548 s each on 16 vCPUs (AMD EPYC).", "melt and quench of the insulator on the channel with PET-MAD, 10 runs (266 atoms): 1,329 to 1,703 s each on 16 vCPUs (AMD EPYC).", "r²SCAN relaxation of the stack in our DFT code, 10 runs (266 atoms): 196 to 544 s each on 16 vCPUs (AMD EPYC, Intel Xeon)."]}